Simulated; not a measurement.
{"formula": "SrZnSb2", "space_group": "P4/nmm", "property": "Bader charges", "method": {"name": "r²SCAN+rVV10, with Bader's analysis of the density", "program": "our DFT code", "known_error": "In our tests on over 100 crystals, our DFT code's and VASP's mean charges of an element differed by 0.01 e in the median, and by about 0.3 e at most, in perchlorates, where our DFT code's match a calculation with all the electrons."}, "notes": ["Sites are numbered by element in the order of the structure's list, and are given only where an element's atoms differ by 0.05 e or more.", "A Bader charge is not an oxidation state: in a salt it's usually smaller, and in an alloy it also counts how the atoms share the space.", "Our own script averages the atoms' charges, and gives any maximum of the density on a bond between two like atoms of a non-metal or metalloid to those atoms.", "Electrons between the atoms, as in an electride, count as an atom's unless the density has a maximum there.", "The values leave out spin–orbit coupling.", "The remaining notes are on the crystal's structure and ground state.", "A measured crystal that otherwise matches it is reported with a distortion to a lower symmetry, which the calculated one lacks."], "values": {"mean_charges_e": {"Sr": 1.39, "Zn": 0.29, "Sb": -0.84}, "charges_of_unlike_sites_e": {"Sb1": -0.63, "Sb2": -1.05}, "mean_basin_volumes_Å3": {"Sr": 20.1, "Zn": 16.8, "Sb": 36.5}}, "structure": {"origin_choice": 2, "cell": {"a": 4.38, "c": 11.442}, "sites": [["Sr", "2c", 0.25, 0.25, 0.2688], ["Zn", "2a", 0.75, 0.25, 0], ["Sb", "2b", 0.75, 0.25, 0.5], ["Sb", "2c", 0.25, 0.25, 0.8553]], "relaxed_in": "r²SCAN+rVV10", "starting_structure": "a calculated one from the Alexandria database"}, "ground_state": {"method": "r²SCAN+rVV10", "program": "our DFT code", "energy_above_hull_meV_per_atom": 0, "magnetic_order": "none"}, "run_times": {"this_property": ["Our DFT code, r²SCAN+rVV10 single point with Bader charges (8 atoms, 384 k-points): 19 s on 4 vCPUs (AMD EPYC)."]}}